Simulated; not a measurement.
{"formula": "Tl2MoBr4Cl2", "space_group": "C2/m", "property": "Bader charges", "method": {"name": "r²SCAN+U+rVV10 (U = 2.7 eV on Mo), with Bader's analysis of the density", "program": "our DFT code", "known_error": "In our tests on over 100 crystals, our DFT code's and VASP's mean charges of an element differed by 0.01 e in the median, and by about 0.3 e at most, in perchlorates, where our DFT code's match a calculation with all the electrons."}, "notes": ["Sites are numbered by element in the order of the structure's list, and are given only where an element's atoms differ by 0.05 e or more.", "A Bader charge is not an oxidation state: in a salt it's usually smaller, and in an alloy it also counts how the atoms share the space.", "Our own script averages the atoms' charges, and gives any maximum of the density on a bond between two like atoms of a non-metal or metalloid to those atoms.", "The values leave out spin–orbit coupling.", "The remaining notes are on the crystal's structure and ground state.", "r²SCAN+U+rVV10 can choose the wrong magnetic order, or give one to a crystal that really has none.", "With a U, an order of the d orbitals can distort a crystal far more than it really does."], "caution": "The crystal's structure or ground state is in some doubt; see the notes after the results.", "values": {"mean_charges_e": {"Tl": 0.75, "Mo": 1.82, "Br": -0.53, "Cl": -0.59}, "charges_of_unlike_sites_e": {"Br1": -0.56, "Br2": -0.51}, "mean_basin_volumes_Å3": {"Tl": 30.2, "Mo": 13.1, "Br": 32.6, "Cl": 27.8}}, "structure": {"cell": {"a": 10.046, "b": 10.905, "c": 6.884, "beta": 136.5}, "sites": [["Tl", "4h", 0, 0.2639, 0.5], ["Mo", "2a", 0, 0, 0], ["Br", "4g", 0, 0.2382, 0], ["Br", "4i", 0.2005, 0, 0.9039], ["Cl", "4i", 0.288, 0, 0.4916]], "relaxed_in": "r²SCAN+U+rVV10 (U = 2.7 eV on Mo)", "starting_structure": "a calculated one from the Alexandria database"}, "ground_state": {"method": "r²SCAN+U+rVV10", "program": "our DFT code", "energy_above_hull_meV_per_atom": 18, "magnetic_order": "antiferromagnetic"}, "notes_on_the_results": {"notes": ["The remaining notes are on the crystal's structure and ground state.", "The gap in r²SCAN+U+rVV10 may be too narrow, but a U on Mo or W can also open a gap in a crystal that is really a metal."]}, "run_times": {"this_property": ["Our DFT code, r²SCAN+U+rVV10 single point with Bader charges (18 atoms, 72 k-points, spin-polarised): 47 s on 16 vCPUs (Intel Xeon)."]}}